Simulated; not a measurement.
{"subject": "Segregation of P in place of Si to the coincidence interface of tetragonal MoSi2(110) with two sheets of graphene", "series": ["Guests in place of Si at the coincidence interface of tetragonal MoSi2(110) with two sheets of graphene, in which the guest changes", "P in place of Si at the interfaces of MoSi2 (C11b), in which the other material or the faces that meet changes"], "method": "Plane-wave PAW r²SCAN+rVV10, at a cutoff of 450 eV, with no spin–orbit coupling, zero-point energy or entropy. The periodic cell has 124 sites and one guest for every 0.71 nm² of the interface, 9.0 Å from its images. Its size is fixed, and its second interface, whose atoms are held, is 14.6 Å away across the MoSi2. The learned potential PET-MAD proposed forms at the interface from 101 starts. r²SCAN+rVV10 relaxed 9 of those forms, mostly the likeliest to be lowest. The perfect crystal, in a cell of 81 sites, was searched likewise. Throughout, the perfect crystal included, the guest replaces one Si atom. It may prefer another sort of site, which isn't compared here. A guest beside a vacancy wasn't tried, and a large one may lie lower there. Nor was it tried on the sites of the C or inside that, where it may lie lower. Relaxations ran to 0.015 eV/Å, looser than the program's default, on 6 k-points with a Gaussian smearing of 0.25 eV. Each energy is a single point on 36 k-points, at a smearing of 0.15 eV, with a search for lower electronic states, extrapolated to no smearing. In those the program solves a few k-points and interpolates to the rest, which isn't its default, and the search's trials take a coarser mesh. The other cells' meshes are about as dense. The other methods are such single points on r²SCAN+rVV10's lowest structures, scaled to their own volume of MoSi2: rev-vdW-DF2 (390 eV, lengths × 1.0065) and RPBE+D4 (390 eV, lengths × 0.9919). Neighbours are an element's atoms up to 1.25 times as far as its nearest. A segregation energy is a form's energy less that of the guest's lowest form in the perfect crystal, so a negative one means that the interface binds it. The perfect crystal's lowest form was also relaxed in r²SCAN in a cell of 432 sites. That changes its lowest energy by -0.05 eV in r²SCAN, -0.05 eV in RPBE and -0.05 eV in rev-vdW-DF2, and the segregation energies count from there. r²SCAN+rVV10 takes r²SCAN's change. RPBE+D4 takes RPBE's change. Whether the guest would dissolve or precipitate isn't tested.", "known_errors": "In our tests on 6 cases at interfaces, twice the area moved the lowest segregation energy by 0.04 eV on average (8% of the mean size, and at most 0.11 eV), and the change in the work of separation by 0.07 eV on average (8% of the mean size, and at most 0.18 eV). Harder searches on other potentials found a form over 0.05 eV lower, in the bulk or at the interface, in none of 20 random cases, and on the faces in 4 of 20. None of those tests had a compound wire or SiO2. In MoSi2 and WSi2 a defect's energy can converge slowly with the cell's size. So a weak binding's sign may differ at a lower coverage. ", "lab_check": "Too few measurements could be compared to pass or fail our segregation energies at interfaces. Against the only one, a loosely measured enthalpy at Al's interface with Al₂O₃, r²SCAN bound the guest too weakly, by 57% of the measured size.", "clean_interface": {"method": "r²SCAN+rVV10", "surface_cells_of_wire_and_partner": [4, 13], "angle_between_their_shortest_lattice_vectors_deg": 13.9, "wire_strain_percent": 0, "partner_principal_strains_percent": [2.1, 1.8], "wire_thickness_A": 14.6, "partner_thickness_A": 6.7, "wire_atoms_in_a_full_layer": 12, "wire_atoms_added_at_the_interface": 0, "wires_outer_layers": [{"atoms": 12, "spacing_from_the_partners_first_layer_A": 3.38}], "pairs_across_the_interface": {"Mo-C": {"shortest_A": 3.4}, "Si-C": {"shortest_A": 3.37}}, "work_of_separation_J_m2": 0.48, "work_of_parting_one_layer_within_the_wire_J_m2": 4.67, "found_by": "learned potentials' searches over translations and the number of the wire's formula units, with the lowest forms relaxed in r²SCAN+rVV10. The orientation and termination were chosen, and the interface was kept sharp."}, "in_the_perfect_crystal": [{"form": "in place of Si", "r²SCAN+rVV10": {"site_without_the_guest": {"neighbours": "9 Si at a mean 2.87 Å and 5 Mo at a mean 2.60 Å", "Voronoi_volume_A3": 13.3}, "guest_to_neighbours_A": {"Mo": [2.55, 2.55, 2.55, 2.55, 2.62], "Si": [2.59, 2.66, 2.66, 2.66, 2.66, 3.21, 3.21, 3.21, 3.21]}, "guest_Voronoi_volume_A3": 13.3, "largest_move_of_the_host_A": 0.05, "guest_Bader_charge_e": -0.76}}], "at_the_interface": [{"form": "in place of Si, 1.7 Å from the plane", "such_places_per_nm2": 1.42, "r²SCAN+rVV10": {"site_without_the_guest": {"neighbours": "6 Si at a mean 2.79 Å and 4 Mo at a mean 2.60 Å", "Voronoi_volume_A3": 16.2}, "guest_to_neighbours_A": {"Mo": [2.53, 2.53, 2.54, 2.63], "Si": [2.56, 2.64, 2.71, 2.72, 3.18, 3.18]}, "guest_Voronoi_volume_A3": 16.2, "largest_move_of_the_host_A": 0.09, "guest_Bader_charge_e": -0.71, "segregation_energy_eV": -0.37}}, {"form": "in place of Si, 1.7 Å from the plane (the roomiest site)", "such_places_per_nm2": 1.42, "r²SCAN+rVV10": {"site_without_the_guest": {"neighbours": "4 Si at a mean 2.60 Å and 4 Mo at a mean 2.60 Å", "Voronoi_volume_A3": 16.2}, "guest_to_neighbours_A": {"Mo": [2.53, 2.53, 2.54, 2.63], "Si": [2.55, 2.65, 2.71, 2.74, 3.18], "C": [3.48, 3.48, 3.71, 3.73, 3.93, 3.93, 4.06, 4.08]}, "guest_Voronoi_volume_A3": 16.3, "largest_move_of_the_host_A": 0.08, "guest_Bader_charge_e": -0.71, "segregation_energy_eV": -0.37}}, {"form": "in place of Si, 1.7 Å from the plane", "such_places_per_nm2": 1.42, "r²SCAN+rVV10": {"site_without_the_guest": {"neighbours": "6 Si at a mean 2.79 Å, 4 Mo at a mean 2.60 Å and 8 C at a mean 3.82 Å", "Voronoi_volume_A3": 16.2}, "guest_to_neighbours_A": {"Mo": [2.52, 2.53, 2.54, 2.65], "Si": [2.56, 2.64, 2.71, 2.72, 3.18, 3.19]}, "guest_Voronoi_volume_A3": 16.2, "largest_move_of_the_host_A": 0.11, "guest_Bader_charge_e": -0.71, "segregation_energy_eV": -0.37}}, {"form": "in place of Si, 1.7 Å from the plane", "such_places_per_nm2": 1.42, "r²SCAN+rVV10": {"site_without_the_guest": {"neighbours": "5 Si at a mean 2.72 Å, 4 Mo at a mean 2.60 Å and 9 C at a mean 3.88 Å", "Voronoi_volume_A3": 16.2}, "guest_to_neighbours_A": {"Mo": [2.53, 2.53, 2.56, 2.65], "Si": [2.55, 2.66, 2.7, 2.74], "C": [3.35, 3.56, 3.59, 3.8, 3.96, 4.01, 4.14, 4.16]}, "guest_Voronoi_volume_A3": 16.3, "largest_move_of_the_host_A": 0.08, "guest_Bader_charge_e": -0.71, "segregation_energy_eV": -0.37}}, {"form": "in place of Si, 1.7 Å from the plane", "such_places_per_nm2": 1.42, "r²SCAN+rVV10": {"site_without_the_guest": {"neighbours": "4 Si at a mean 2.60 Å, 4 Mo at a mean 2.60 Å and 8 C at a mean 3.85 Å", "Voronoi_volume_A3": 16.2}, "guest_to_neighbours_A": {"Mo": [2.53, 2.53, 2.56, 2.64], "Si": [2.56, 2.66, 2.71, 2.73, 3.19], "C": [3.36, 3.51, 3.69, 3.75, 3.97, 4.02, 4.14]}, "guest_Voronoi_volume_A3": 16.3, "largest_move_of_the_host_A": 0.08, "guest_Bader_charge_e": -0.71, "segregation_energy_eV": -0.37}}, {"form": "in place of Si, 1.7 Å from the plane", "such_places_per_nm2": 1.42, "r²SCAN+rVV10": {"site_without_the_guest": {"neighbours": "4 Si at a mean 2.61 Å, 4 Mo at a mean 2.60 Å and 8 C at a mean 3.82 Å", "Voronoi_volume_A3": 16.2}, "guest_to_neighbours_A": {"Mo": [2.52, 2.53, 2.54, 2.64], "Si": [2.54, 2.65, 2.72, 2.74], "C": [3.42, 3.48, 3.68, 3.79, 3.95, 3.96, 4.02, 4.07]}, "guest_Voronoi_volume_A3": 16.3, "largest_move_of_the_host_A": 0.1, "guest_Bader_charge_e": -0.71, "segregation_energy_eV": -0.36}}, {"form": "in place of Si, 3.9 Å from the plane (the tightest site)", "such_places_per_nm2": 1.42, "r²SCAN+rVV10": {"site_without_the_guest": {"neighbours": "5 Mo at a mean 2.59 Å and 7 Si at a mean 2.77 Å", "Voronoi_volume_A3": 13.2}, "guest_to_neighbours_A": {"Mo": [2.43, 2.56, 2.56, 2.57, 2.63], "Si": [2.58, 2.66, 2.66, 2.67, 2.68, 3.2, 3.2, 3.22, 3.22]}, "guest_Voronoi_volume_A3": 13.2, "largest_move_of_the_host_A": 0.08, "guest_Bader_charge_e": -0.76, "segregation_energy_eV": -0.2}}], "lowest_form": {"segregation_energy_eV": {"r²SCAN+rVV10": -0.37, "rev-vdW-DF2": -0.39, "RPBE+D4": -0.31}, "agreement": "The methods agree on the sign. In r²SCAN+rVV10, rev-vdW-DF2 and RPBE+D4 the interface binds the guest. They span 0.08 eV, or 21% of the largest."}, "cohesion": {"method": "The cell is parted between its two materials by 13 Å of vacuum, with a dipole correction, and relaxed. The change in the work of separation is the guest's energy on the faces less that in its lowest form at the interface (Rice and Wang's measure), so a positive one strengthens it and a negative one embrittles it. This is ideal brittle parting, with no plasticity, and it matters only as far as the guest gathers there. r²SCAN+rVV10 relaxed 2 of the potential's forms on the faces. The two materials stay joined at the cell's second interface.", "lab_check": "This sort missed its lab check, of the sign of a guest's effect on adhesion. With the guest in the lowest form that counted on either face, r²SCAN (in some cases r²SCAN+rVV10) had the right sign in 12 of 13 cases where it lowers a measured adhesion, and in 6 of 11 where it raises one (3 of 11 before we found values on oxides' faces unsound, and stopped counting them). With the guest kept on the wire's face those were 9 of 13 and 9 of 11. Most of the measurements are loose, and a bare face can be far more reactive than a real one.", "with_the_guest_on_the_face_of_the_wire": {"form": "in place of Si, in the outermost plane of the face of MoSi2", "r²SCAN+rVV10": {"site_without_the_guest": {"neighbours": "4 Si at a mean 2.60 Å and 4 Mo at a mean 2.60 Å"}, "guest_to_neighbours_A": {"Mo": [2.52, 2.52, 2.55, 2.63], "Si": [2.57, 2.65, 2.72, 2.72, 3.18, 3.18]}, "largest_move_of_the_host_A": 0.11, "guest_Bader_charge_e": -0.74, "change_in_work_function_eV": 0.07, "segregation_energy_eV": -0.36}, "change_in_work_of_separation_eV_per_guest": {"r²SCAN+rVV10": 0.0, "rev-vdW-DF2": 0.01, "RPBE+D4": 0.01}, "at_this_coverage": {"r²SCAN+rVV10": {"J_m2": 0.0, "percent_of_the_clean_work": 0.0}}, "agreement": "In r²SCAN+rVV10, rev-vdW-DF2 and RPBE+D4 the value is within 0.05 eV of zero."}, "with_the_guest_on_the_face_of_the_other_material": "No form there counted, so there's no value, though that parting may be the easier one."}, "structure": {"about": "The lowest form at the interface, relaxed in r²SCAN+rVV10, in Å, from the guest outwards. The interface is normal to z.", "cell": [[9.019, 0.0, 0.0], [4.488, 7.823, 0.0], [0.143, -0.216, 21.327]], "atoms": "P 0.00 0.00 0.00; Mo 2.16 -1.31 -0.07; Mo -0.08 2.53 -0.07; Mo 1.04 0.60 -2.24; Si 2.21 1.29 -0.01; Mo -2.27 -1.33 -0.08; Si -1.21 -0.70 -2.24; Si -2.40 1.27 0.00; Si -0.08 -2.72 0.00; Si 1.07 -2.00 -2.23; Si -1.20 1.93 -2.23; C -0.40 1.00 3.36; C 0.99 0.60 3.37; C -1.44 -0.01 3.37; C 1.34 -0.81 3.35; C -1.09 -1.41 3.36; C 0.30 -1.81 3.36; Si 1.03 3.21 -2.22; Si 3.29 -0.70 -2.22; Mo -3.46 0.61 -2.27; Mo -1.19 -3.31 -2.27; C -0.75 2.40 3.35; C 2.03 1.60 3.36; C -2.82 0.40 3.38; Si 3.32 1.92 -2.23; Si 2.19 3.90 0.01; C 2.73 -1.21 3.34; Si -0.07 -0.04 -4.50; Si -4.53 -0.04 0.01; Si -3.43 -1.99 -2.21; C -2.13 -2.41 3.36; C 0.65 -3.21 3.36; C 0.29 3.41 3.35; C 1.68 3.00 3.36; C -2.14 2.80 3.36; C 3.42 1.20 3.35; C -3.17 1.80 3.36; C 3.77 -0.20 3.36; Mo 4.43 2.56 -0.07; Si 2.17 1.26 -4.51; C -3.86 -0.60 3.37; Mo -0.08 2.56 -4.50; Mo 2.18 -1.34 -4.50; Si -0.08 -2.65 -4.51; Si -2.34 1.26 -4.51; Mo -2.33 -1.35 -4.51; C -3.51 -2.01 3.37; Si -4.59 -2.66 0.03; C 2.04 -3.62 3.36; C -1.77 -3.82 3.37; C 4.46 2.20 3.34; Si 2.17 3.87 -4.51; Si -2.33 3.87 -4.50; C 4.10 3.61 3.35; C -4.55 -3.01 3.36; Si -4.58 -0.04 -4.51; C 0.01 -0.33 6.70; Si 5.54 3.21 -2.22; C -0.34 1.07 6.69; Mo 4.43 2.56 -4.50; Mo 1.05 0.61 -6.76; C 1.40 -0.73 6.70; Si -1.21 -0.70 -6.76; C -1.02 -1.33 6.70; Si -4.58 -2.65 -4.50; Mo -5.70 -3.30 -2.25; C 0.70 2.08 6.68; C -1.72 1.48 6.71; C 2.44 0.27 6.69; Si 1.07 -1.99 -6.76; Si -1.20 1.92 -6.76; C -2.41 -0.94 6.70; C 2.09 1.67 6.68; C 1.75 -2.14 6.70; C -2.76 0.47 6.72; C -0.67 -2.74 6.72; C -5.94 -2.61 3.36; C 0.72 -3.14 6.70; C 0.35 3.48 6.70; Si 3.30 -0.70 -6.76; Si 1.04 3.21 -6.76; C -2.08 2.88 6.71; Mo -1.19 -3.30 -6.76; Mo -3.46 0.61 -6.76; C 3.83 -0.13 6.69; Si 3.31 1.92 -6.76; Si 6.72 3.90 0.03; C -3.45 -1.94 6.69; Si -3.45 -1.99 -6.76; C 3.13 2.67 6.69; C -1.71 -3.74 6.72; C -3.10 -3.34 6.70; C 4.87 0.87 6.71; C 4.52 2.27 6.68; C -4.84 -1.54 6.69; Si -0.06 -0.03 -9.05; C -5.88 -2.54 6.71; C 5.55 3.28 6.69; Si 5.55 3.21 -6.76; Mo -0.08 2.57 -9.00; Mo 2.18 -1.35 -9.01; Si 2.16 1.25 -9.04; Mo -2.33 -1.34 -9.01; Si -0.09 -2.66 -9.05; Si -2.35 1.26 -9.05; Mo -5.70 -3.30 -6.76; C -5.52 -3.94 6.72; Si 2.18 3.88 -9.05; Si -2.33 3.88 -9.05; Si -4.57 -0.03 -9.05; Si -1.09 -0.92 10.06; Mo 1.20 0.39 10.12; Si -1.04 1.72 10.06; Mo 4.43 2.57 -9.01; Si 1.23 -2.20 10.06; Si -4.59 -2.66 -9.05; Si 1.16 2.99 10.07; Mo -3.32 0.40 10.11; Si 3.43 -0.93 10.06; Mo -1.06 -3.51 10.11; Si 3.47 1.72 10.07; Si -3.29 -2.19 10.05; Si 5.66 2.99 10.05; Mo -5.56 -3.52 10.11"}, "run_times": ["r²SCAN+rVV10 stresses of the perfect crystal, for its lattice, in the DFT code (3 atoms): 45 s on 16 vCPUs (AMD EPYC).", "relaxations with the learned potential PET-MAD, which propose the guest's sites, 3 runs (81 to 124 atoms): 74 to 136 s each on 16 vCPUs (AMD EPYC, Intel Xeon).", "r²SCAN+rVV10 relaxation, 17 runs (81 to 124 atoms): 58 to 762 s each on 8 vCPUs (AMD EPYC, AMD EPYC 9755, Intel Xeon, Intel Xeon 6975P-C).", "r²SCAN+rVV10 single point, with a search for lower electronic states, in the DFT code, 10 runs (81 to 124 atoms): 291 to 644 s each on 8 vCPUs (AMD EPYC, AMD EPYC 9755, Intel Xeon 6975P-C).", "rev-vdW-DF2 stresses of the perfect crystal, for its lattice, in the DFT code (3 atoms): 36 s on 16 vCPUs (Intel Xeon).", "rev-vdW-DF2 single point, with a search for lower electronic states, in the DFT code, 8 runs (81 to 124 atoms): 104 to 508 s each on 8 vCPUs (AMD EPYC, AMD EPYC 9755, Intel Xeon).", "RPBE+D4 stresses of the perfect crystal, for its lattice, in the DFT code (3 atoms): 41 s on 16 vCPUs (AMD EPYC).", "RPBE+D4 single point, with a search for lower electronic states, in the DFT code, 6 runs (81 to 124 atoms): 171 to 569 s each on 8 vCPUs (AMD EPYC, AMD EPYC 9755, Intel Xeon).", "r²SCAN+rVV10 single point, with a search for lower electronic states, in the DFT code (124 atoms): 36 s on one H200.", "r²SCAN+rVV10 single point, with a search for lower electronic states, in the DFT code, 2 runs (124 atoms): 45 to 48 s each on one H100.", "r²SCAN relaxation (81 atoms): 46 s on 8 vCPUs (AMD EPYC).", "r²SCAN single point, with a search for lower electronic states, in the DFT code, 2 runs (81 atoms): 222 to 231 s each on 8 vCPUs (AMD EPYC).", "PBEsol stresses of the perfect crystal, for its lattice, in the DFT code (3 atoms): 20 s on 16 vCPUs (AMD EPYC).", "PBEsol single point, with a search for lower electronic states, in the DFT code, 2 runs (81 atoms): 78 to 85 s each on 8 vCPUs (AMD EPYC).", "RPBE stresses of the perfect crystal, for its lattice, in the DFT code (3 atoms): 19 s on 16 vCPUs (AMD EPYC).", "RPBE single point, with a search for lower electronic states, in the DFT code, 2 runs (81 atoms): 88 to 99 s each on 8 vCPUs (AMD EPYC).", "r²SCAN relaxation (432 atoms): 14 s on one H100.", "r²SCAN single point, with a search for lower electronic states, in the DFT code, 2 runs (432 atoms): 49 to 69 s each on one H100.", "PBEsol single point, with a search for lower electronic states, in the DFT code, 2 runs (432 atoms): 20 to 35 s each on one H100.", "RPBE single point, with a search for lower electronic states, in the DFT code, 2 runs (432 atoms): 21 to 32 s each on one H100.", "rev-vdW-DF2 single point, with a search for lower electronic states, in the DFT code, 2 runs (432 atoms): 22 to 34 s each on one H100."]}